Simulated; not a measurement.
{"formula": "Mg2CuAu5", "space_group": "Pbam", "property": "optical response and colour of a metal", "method": {"name": "r²SCAN", "program": "dft", "known_error": "In our tests on 21 metals, its reflectance near 633 nm missed the measured one by 4 percentage points in the median, but by 19 to 28 in copper, TiN and AuAl₂, and in an earlier test by 38 in VN."}, "notes": ["The spectrum is that of independent particles, without local fields or spin–orbit coupling. The free electrons' damping isn't calculated, but taken as 0.1 eV. The transitions between bands are smeared by 0.1 eV, and their lifetimes, which would smooth peaks and dips, are left out.", "A reflectance is a flat surface's at normal incidence, and the colour is that of its mirror reflection in daylight. They and ε are means over polarisations. The film is free-standing and has that mean ε, and the sunlight is AM1.5G. The sphere is far smaller than the wavelength, and a value for a range is a mean over photon energy.", "r²SCAN puts the filled d bands of Au too high, so any transitions from them begin too low, in a true metal by some tenths of an eV.", "The lowest plasmon is taken as the first energy at which ε₁ rises through zero with an ε₂ under 2, or under 5 if that zero is sharp."], "structure": {"cell": {"a": 5.654, "b": 11.318, "c": 4.144}, "sites": [["Mg", "4g", 0.2178, 0.3667, 0], ["Cu", "2b", 0, 0, 0.5], ["Au", "2d", 0, 0.5, 0.5], ["Au", "4g", 0.2112, 0.1088, 0], ["Au", "4h", 0.0284, 0.7569, 0.5]], "relaxed_in": "r²SCAN", "starting_structure": "a calculated one from the Alexandria database"}, "values": {"unscreened_plasma_energy_of_free_electrons_eV": 7.17, "least_unscreened_plasma_energy_over_polarisations_eV": 7.07, "polarisation_of_plasmon_and_onset": "none, as they are those of the mean ε", "lowest_plasmon_eV": null, "interband_onset_eV": null, "reflectance_percent": {"450 nm": 60, "550 nm": 62, "633 nm": 74, "650 nm": 76}, "permittivity_at_633_nm": {"ε1": -12, "ε2": 8.3}, "interband_ε2": {"0.5 eV": 109, "0.75 eV": 40, "1 eV": 19, "1.25 eV": 10, "1.5 eV": 6.7, "2 eV": 7.8, "3 eV": 8.0, "5 eV": 4.1}, "plasmonic_quality_−ε1/ε2_at_633_nm": 1.4, "colour_CIELAB": {"L*": 84, "a*": 6, "b*": 4, "C*": 7}, "sunlight_absorbed_by_an_opaque_piece_percent": 21, "daylight_through_a_10_nm_film_percent": 37, "width_of_hyperbolic_range_eV": 0.0, "absorption_of_a_small_sphere_in_water_um2_per_um3": {"400 to 700 nm": 23, "700 to 1350 nm": 1.8}, "mean_interband_ε2_from_800_to_2500_nm": 29}, "ground_state": {"method": "r²SCAN", "program": "dft", "energy_above_hull_meV_per_atom": 17, "magnetic_order": "none"}, "notes_on_the_results": {"notes": ["The free electrons' plasma energy is 7.17 eV (7.1 along a, 7.2 along b and 7.3 along c). The mean ε₁ first rises through zero at 7.73 eV, but with an ε₂ of 2.7 that is too damped to count as a plasmon. With such a loss a zero counts only if its width is under a fifth of its energy, and this one's width is more than that energy. The mean ε has no plasmon up to 21 eV.", "Up to 8 eV, the mean ε₂ of the transitions between bands has a local peak of 10 at 2.4 eV. It is already over 1 at 0.3 eV, the lowest energy that is looked at, so no onset is given.", "At 633 nm, depending on the polarisation, it reflects 73% along a, 73% along b and 75% along c, a contrast of 3 points by the unrounded values.", "The absorption of a small sphere of it in water has no strong, clear peak between 0.5 and 5 eV, but rises to 104 μm² per μm³ by 5 eV. The sphere's plasmon needs ε₁ near −3.5 and a small ε₂.", "From 7.59 eV to 7.88 eV, ε₁ is negative for one polarisation and positive for another. But to count as hyperbolic it has to be larger in size than ε₂ in both, and no such range is 0.05 eV wide. Within that stretch it comes nearest at 7.77 eV, where ε is −0.05 + 2.7i along a, 0.04 + 2.7i along b and 0.05 + 2.7i along c."]}, "run_times": {"this_property": ["r²SCAN single point with independent-particle optics (16 atoms, 216 k-points, 215 bands, k·p interpolation between the k-points): 3.9 min on 4 vCPUs (AMD EPYC)."]}}